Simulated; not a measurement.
{"molecule": "C6H5F", "what": "The cross section and rate for the ionisation of fluorobenzene by electrons, with its polarisability, in the gas", "formula": "C6H5F", "smiles": "Fc1ccccc1", "about": "Each species is calculated as one molecule in vacuum, in its lowest form found. Molecules are chosen to fill series, and some have never been made.", "series": ["The ions of the benzenes PhX, in the gas", "The ions of fluorobenzenes, in the gas"], "method": {"structure": "The lowest form found of the neutral, a singlet, from starts that the learned potential OrbMol-v2 proposed. It was relaxed in ωB97X-D3(BJ), in PySCF.", "cross_section": "The binary-encounter-Bethe (BEB) model of Kim and Rudd (Phys. Rev. A 50, 3954), a formula with no fitted constant, on the binding and kinetic energies of Hartree–Fock orbitals from PySCF 2.15.1. Those are in def2-TZVP. The level with the largest share (99%) of the orbital that ωB97X-D3(BJ)'s ion lacks is moved to ωB97M-V's vertical ionisation energy, as is any that lies above that, and the others keep Hartree–Fock's energies, which are often too deep. The rates depend strongly on those levels, so they're rougher than the peak. It's the total over all the ions that a collision gives, but leaves out excitation followed by autoionisation. Orbitals of like energies are listed together.", "on_G₀W₀'s_levels": "The same sum, on ωB97X-D3(BJ)'s orbitals in that basis, with their binding energies from PySCF's G₀W₀ (density-fitted, by analytic continuation), and with no level moved. Each estimates a band of the photoelectron spectrum, without spin–orbit coupling, though beyond about 20 eV a real band often breaks up into satellites. Levels that DFT puts deeper than 40 eV only keep DFT's energies, and are marked so. A level's make-up is Löwdin's, in the free atoms' orbitals.", "dipole_and_polarisability": "ωB97M-V without its VV10 term, in PySCF, with all electrons in x2c-TZVPPall and diffuse functions. The polarisability is the electronic part alone, from the dipole in small static fields."}, "checks_against_measurements": ["On 13 measured peak cross sections of main-group molecules (etchants, CO2 and halides of Si, Ga, Ge and Sn), BEB on Hartree–Fock's levels is off by a mean of 1.54 Å² (20.6%), and it misses the limits that were set beforehand (20% in values, 50% in their differences, and 85% of those with the right sign). Its mean signed error is -9.8%, and its largest is 3.71 Å². Its differences between related molecules are 38% off, and 10 of the 11 that are clearly not zero have the right sign. On those 13, BEB on G₀W₀'s levels is off by 22.7%, and misses the limits too. On 7 more (alcohols, oxides of nitrogen and C2H2), which are too few to judge, the two are off by 12.5% and 20.6%, or 16.1% and 19.5% with a rough value for SiMe4.", "The rates, and the cross sections away from the peak, aren't checked.", "On 240 measured photoelectron bands up to 20 eV, of 50 small closed-shell molecules with no metal (matched in order), G₀W₀ is off by a mean of 0.24 eV (1.6%) and at most 1.0 eV, which passes the limit of 3% that was set beforehand. On 58 measured first bands of closed shells, many with heavy atoms, G₀W₀ is off by a mean of 0.15 eV (1.3%) and at most 0.5 eV, which passes the limit of 3% that was set beforehand. Radicals' aren't checked.", "On 16 measured polarisabilities (of hydrides, halides, three metallocenes and OsO4), ωB97M-V is off by a mean of 0.31 Å³ (3.6%), which passes the limit of 6% that was set beforehand, as do its trends. Its mean signed error is -2.2%, and its largest is 0.93 Å³. Its differences between related molecules are 11% off, and 23 of the 23 that are clearly not zero have the right sign."], "vertical_ionisation_energy_eV": {"ωB97M-V": 9.26, "PBE0-D3(BJ)": 9.23, "r²SCAN-D4": 9.15, "B2GP-PLYP-D3(BJ)": 9.33, "CCSD(T)": 9.43}, "Hartree–Fock_orbitals_[binding_eV,kinetic_eV,electrons]": [[9.3, 33.7, 2, "moved to the ionisation energy"], [9.6, 28.1, 2], [13.8, 41.2, 2], [13.9, 29.2, 2], [14.5, 39.3, 2], [16.2, 53.7, 2], [16.5, 40.0, 2], [17.0, 36.8, 2], [18.7, 39.0, 2], [18.8, 76.4, 2], [19.0, 62.0, 2], [20.3, 48.5, 2], [22.9, 51.9, 2], [23.3, 41.1, 2], [27.8, 48.0, 2], [28.1, 42.6, 2], [31.7, 41.2, 2], [44.1, 100.2, 2], [306.3, 435.9, 12], [715.8, 1013.4, 2]], "BEB_cross_section_Å²": {"10 eV": 0.172, "12 eV": 0.811, "15 eV": 1.81, "20 eV": 4.02, "30 eV": 7.9, "50 eV": 11.5, "70 eV": 12.5, "100 eV": 12.5, "200 eV": 10.2, "500 eV": 6.14, "1000 eV": 3.77}, "its_peak": {"eV": 82, "Å²": 12.6}, "BEB_rate_coefficient_for_Maxwellian_electrons_m³_per_s": {"kT = 2 eV": {"value": 3.7e-16, "with_the_methods'_highest_and_lowest_ionisation_energies": [3.5e-16, 3.9e-16]}, "kT = 3 eV": {"value": 2.6e-15, "with_the_methods'_highest_and_lowest_ionisation_energies": [2.5e-15, 2.7e-15]}, "kT = 5 eV": {"value": 1.6e-14, "with_the_methods'_highest_and_lowest_ionisation_energies": [1.6e-14, 1.6e-14]}, "kT = 10 eV": {"value": 8.1e-14, "with_the_methods'_highest_and_lowest_ionisation_energies": [8e-14, 8.2e-14]}}, "on_G₀W₀'s_levels": {"G₀W₀_levels_[binding_eV,kinetic_eV,electrons,make-up]": [[9.3, 39.1, 2, "88% C 2p"], [9.7, 30.2, 2, "98% C 2p"], [12.6, 47.0, 2, "61% C 2p, 24% H 1s"], [12.8, 36.5, 2, "79% C 2p"], [13.3, 40.6, 2, "68% C 2p, 25% H 1s"], [14.3, 68.1, 2, "53% F 2p, 37% C 2p"], [15.1, 33.9, 2, "71% C 2p, 24% H 1s"], [15.5, 38.0, 2, "58% C 2p, 27% H 1s"], [16.2, 67.3, 2, "70% F 2p, 28% C 2p"], [16.7, 51.1, 2, "65% C 2p, 27% F 2p"], [17.0, 45.1, 2, "39% C 2p, 26% H 1s"], [18.4, 45.5, 2, "46% C 2p, 27% F 2p"], [20.2, 52.2, 2, "39% C 2p, 25% C 2s"], [20.5, 41.0, 2, "52% C 2p, 28% C 2s"], [23.9, 49.3, 2, "56% C 2s, 27% C 2p"], [24.0, 43.4, 2, "59% C 2s, 28% C 2p"], [27.0, 41.9, 2, "68% C 2s, 20% C 2p"], [37.8, 99.7, 2, "77% F 2s"], [280.2, 435.4, 12, "99% C 1s", "DFT's"], [674.0, 1012.8, 2, "100% F 1s", "DFT's"]], "BEB_cross_section_Å²": {"10 eV": 0.136, "12 eV": 0.724, "15 eV": 1.93, "20 eV": 4.68, "30 eV": 9.17, "50 eV": 13.1, "70 eV": 14.2, "100 eV": 14.0, "200 eV": 11.4, "500 eV": 6.83, "1000 eV": 4.18}, "its_peak": {"eV": 80, "Å²": 14.2}, "BEB_rate_coefficient_for_Maxwellian_electrons_m³_per_s": {"kT = 2 eV": 3.7e-16, "kT = 3 eV": 2.8e-15, "kT = 5 eV": 1.8e-14, "kT = 10 eV": 9.3e-14}, "agreement": "Its first level, at 9.32 eV, is 1% above ωB97M-V's vertical ionisation energy. Its peak is 13% above that on Hartree–Fock's levels, and its rate at kT = 3 eV is 6% above theirs."}, "in_ωB97M-V": {"dipole_moment_D": 1.54, "mean_polarisability_Å³": 10.2}, "atoms_in_ωB97X-D3(BJ)_Å": "F 0.000 0.000 0.000; C -1.214 -0.588 -0.044; C -1.283 -1.968 -0.096; C -2.537 -2.564 -0.138; C -3.689 -1.787 -0.128; C -3.587 -0.401 -0.078; C -2.341 0.213 -0.035; H -0.370 -2.551 -0.102; H -2.612 -3.646 -0.178; H -4.664 -2.259 -0.159; H -4.483 0.210 -0.071; H -2.235 1.290 0.006", "run_times": ["ωB97X-D3(BJ) relaxations of a neutral species, with its vibrations, and its single points in four functionals and with spin–orbit coupling, and its ions at that structure, its Hartree–Fock orbitals and its dipole in small fields, in PySCF (12 atoms): 507 s on 8 vCPUs (AMD EPYC).", "ωB97X-D3(BJ) single points of a neutral and its cation, with the neutral's Hartree–Fock orbitals and G0W0 levels, in PySCF (12 atoms): 51 s on 4 vCPUs (AMD EPYC)."]}